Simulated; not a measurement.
{"formula": "Sc2FeGe2", "space_group": "C2/m", "property": "relaxed structure and formation energy", "method": {"name": "r²SCAN", "program": "dft", "known_error": "On magnetic metals in our tests, it missed measured formation enthalpies by 0.08 eV per atom and volumes by 2% on average. Its competing phases and elements may have used any of our builds. Put on one zero, their energies agreed within 0.13 meV per atom in nine of ten, but about one magnetic run in fifty ended in another state."}, "notes": ["A learned potential took the relaxation's first steps, and DFT finished it. No distortion of lower symmetry was looked for, except any that an order of spins or orbitals brings, so the crystal may be unstable against one.", "The hull is built from a list of measured and predicted phases of these elements, in the same method. Most of those were relaxed by a learned potential and then loosely by DFT, which in a few left the potential's cell as it was.", "In our tests the cohesive energies of 22 transition metals missed by 0.4 eV per atom on average, and a compound carries its elements' errors in proportion.", "The states at the Fermi level are averaged over about 0.1 eV.", "A label such as Sc1 counts that element's sites, in the structure's order.", "The formation energy is relative to hcp Sc (ferromagnetic in r²SCAN, unlike the real metal; the moments lower that metal by about 40 meV per Sc atom), ferromagnetic bcc Fe and diamond Ge.", "Our list of phases has no other structure of this formula, so none was compared.", "r²SCAN puts the magnetic metals Cr, Fe and Co too low in energy beside many of their compounds, so one that has been made can seem unstable, most of all where that element is among its competing phases. In our tests, the formation energies of CoSb, Co₂P, Zr₂Co, HfCo₂, FeGe, FeSi and Cr₃Si lay about 0.1 to 0.2 eV per atom above measured ones, but those of Pt's alloys with Cr or Fe (CrPt₃, FePt, FePt₃ and Fe₃Pt) lay about as far below.", "r²SCAN can give a metal moments that are too large, or that the real one lacks, and can choose the wrong order."], "caution": "Some of these results are doubtful; see the notes after them.", "values": {"formation_energy_eV_per_atom": -0.678, "energy_above_hull_meV_per_atom": 38, "cohesive_energy_eV_per_atom": 4.77, "band_gap_eV": 0.0, "states_at_fermi_level_per_eV_per_atom": 0.39, "unenhanced_sommerfeld_coefficient_mJ_per_K2_per_mol_of_atoms": 0.93, "density_g_per_cm3": 5.53, "volume_Å3_per_atom": 17.47, "magnetic_order": "antiferromagnetic", "kind_of_order_is_decided_in_this_method": true, "net_moment_μB_per_formula_unit": 0.0, "dimensions_of_bonding": 3, "is_polar": false, "nearest_neighbours_Å": {"Fe–Ge": 2.34, "Sc–Ge": 2.77}, "neighbours": {"Sc1": "7 Ge at 2.78 to 3.20 Å, 4 Fe (2 at 2.89, 1 at 2.97 and 1 at 3.02 Å) and 4 Sc (1 at 3.33, 1 at 3.41 and 2 at 3.57 Å)", "Sc2": "6 Ge at 2.77 to 2.94 Å, 2 Fe at 3.09 Å and 6 Sc at 3.30 to 3.57 Å", "Fe": "4 Ge (2 at 2.34 and 2 at 2.46 Å) and 6 Sc at 2.89 to 3.09 Å", "Ge1": "3 Fe (2 at 2.34 and 1 at 2.46 Å), 1 Ge at 2.61 Å and 6 Sc at 2.77 to 3.20 Å", "Ge2": "1 Fe at 2.46 Å, 1 Ge at 2.56 Å and 7 Sc at 2.78 to 2.94 Å"}, "shortest_distances_of_other_pairs_Å": {"Fe–Fe": 3.16}, "lowest_mixture_of_other_formulas": [{"formula": "ScGe", "space_group": "Cmcm", "share_of_atoms": 0.8, "formation_energy_eV_per_atom": -0.895, "structure_is_from": "the Materials Project"}, {"formula": "Fe", "share_of_atoms": 0.2}], "energy_above_that_mixture_meV_per_atom": 38}, "structure": {"cell": {"a": 10.109, "b": 4.048, "c": 9.659, "beta": 117.89}, "sites": [["Sc", "4i", 0.0045, 0, 0.3296], ["Sc", "4i", 0.1838, 0, 0.1058], ["Fe", "4i", 0.2784, 0, 0.6371], ["Ge", "4i", 0.3538, 0, 0.4291], ["Ge", "4i", 0.4802, 0, 0.1217]], "relaxed_in": "r²SCAN", "before_relaxation": {"source": "a calculated one, made by putting other elements into a structure from the Materials Project or the Crystallography Open Database and relaxing it with the learned potential PET-OMat", "space_group": "C2/m", "cell": {"a": 10.066, "b": 4.044, "c": 9.614, "beta": 118.03}, "sites": [["Sc", "4i", 0.0034, 0, 0.3306], ["Sc", "4i", 0.182, 0, 0.1091], ["Fe", "4i", 0.2758, 0, 0.6312], ["Ge", "4i", 0.3518, 0, 0.4293], ["Ge", "4i", 0.4812, 0, 0.1255]]}}, "notes_on_the_results": {"notes": ["The relaxed crystal is itself among the listed phases, one built by analogy with a form of Sc₂FeSi₂.", "In its magnetic order, a distortion strains the crystal by up to 0.2% and shifts atoms by up to 0.04 Å, which is averaged out in the structure that is given."]}, "run_times": {"relaxation_and_ground_state": ["The learned potential PET-OMat, first guess at the structure, which DFT may not use (10 atoms): 9 s on 4 vCPUs (AMD EPYC).", "r²SCAN single point, 2 runs (10 atoms, spin-polarised): 23 s (64 k-points) and 71 s (540 k-points) on 4 vCPUs (Intel Xeon).", "r²SCAN relaxation (10 atoms, 240 k-points, spin-polarised, 7 steps): 5 s on one H100 GPU.", "r²SCAN single point (10 atoms, 240 k-points, light settings): 16 s on 4 vCPUs (AMD EPYC).", "r²SCAN single point, 26 runs (spin-polarised): from 10 s (10 atoms, 240 k-points, light settings) to 60 s (40 atoms, 60 k-points, light settings) on 16 vCPUs (AMD EPYC), summing to 9.9 min.", "r²SCAN relaxation, 5 runs (spin-polarised): from 53 s (20 atoms, 112 k-points, 6 steps) to 2.6 min (40 atoms, 60 k-points, 6 steps) on 16 vCPUs (AMD EPYC), summing to 6.5 min.", "r²SCAN single point with band energies (20 atoms, 270 k-points, bands at 346 k-points, spin-polarised): 2.1 min on 16 vCPUs (AMD EPYC).", "Together these used 5.0 vCPU-hours and 5 s of an H100."]}}